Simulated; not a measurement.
{"series": "Ions by the loss of X from Si(iPr)X3, in the gas", "what_changes": "the ligand X", "about": "These values are gathered from the members' own records, and the series may have further members that aren't given here. A pair of members is compared in the methods that have both. The methods disagree on it if two put it in opposite orders, each by more than any stated margin, and it's otherwise too close to tell if one is within that margin. Signs are counted likewise. A percentage is null where the mean size is within the margin. Agreement between methods doesn't show that they're right.", "quantities": [{"quantity": "the threshold at 0 K of dissociative attachment, with the electron on what is lost, in eV", "methods_and_checks": ["A threshold is the least energy that an electron has to bring for the parts at rest, with no barrier or resonance calculated, and a negative one means that the step gives out energy. Single points in PySCF, in a triple-zeta basis with diffuse functions (quadruple zeta for CCSD(T)), on ωB97X-D3(BJ) structures, with a shared spin–orbit shift and, unless the value is vertical, zero-point energy. A member may never have been made. Each ion has the lowest form that any start reached. Other isomers weren't searched for, and may lie lower. Thresholds of attachment aren't checked against measurements."], "members": [{"member": "e⁻ + SiH3(iPr) → SiH2(iPr) + H⁻ (X = H)", "ωB97M-V": 3.2, "PBE0-D3(BJ)": 3.14, "r²SCAN-D4": 3.06, "B2GP-PLYP-D3(BJ)": 3.33, "CCSD(T)": 3.21}, {"member": "e⁻ + SiMe3(iPr) → SiMe2(iPr) + CH3⁻ (X = Me)", "ωB97M-V": 3.98, "PBE0-D3(BJ)": 3.86, "r²SCAN-D4": 3.75, "B2GP-PLYP-D3(BJ)": 3.9, "CCSD(T)": 3.88}, {"member": "e⁻ + Si(iPr)F3 → Si(iPr)F2 + F⁻ (X = F)", "ωB97M-V": 3.7, "PBE0-D3(BJ)": 3.52, "r²SCAN-D4": 3.57, "B2GP-PLYP-D3(BJ)": 3.6, "CCSD(T)": 3.73}, {"member": "e⁻ + Si(iPr)Cl3 → Si(iPr)Cl2 + Cl⁻ (X = Cl)", "ωB97M-V": 1.3, "PBE0-D3(BJ)": 1.17, "r²SCAN-D4": 1.11, "B2GP-PLYP-D3(BJ)": 1.23, "CCSD(T)": 1.28}], "agreement": {"margin": 0.05, "all methods": {"on_each_member's_sign": {"agree": 4, "disagree": 0}, "on_each_pair's_order": {"agree": 6, "disagree": 0}}, "PBE0-D3(BJ) against ωB97M-V": {"on_each_member's_sign": {"agree": 4, "disagree": 0}, "on_each_pair's_order": {"agree": 6, "disagree": 0}, "mean_difference": -0.123, "mean_absolute_difference_as_percent_of_the_mean_size": 4.0, "mean_absolute_difference_in_changes_between_members_as_percent_of_their_mean_size": 4.3}, "r²SCAN-D4 against ωB97M-V": {"on_each_member's_sign": {"agree": 4, "disagree": 0}, "on_each_pair's_order": {"agree": 6, "disagree": 0}, "mean_difference": -0.173, "mean_absolute_difference_as_percent_of_the_mean_size": 5.7, "mean_absolute_difference_in_changes_between_members_as_percent_of_their_mean_size": 4.1}, "B2GP-PLYP-D3(BJ) against ωB97M-V": {"on_each_member's_sign": {"agree": 4, "disagree": 0}, "on_each_pair's_order": {"agree": 6, "disagree": 0}, "mean_difference": -0.03, "mean_absolute_difference_as_percent_of_the_mean_size": 3.1, "mean_absolute_difference_in_changes_between_members_as_percent_of_their_mean_size": 8.2}, "CCSD(T) against ωB97M-V": {"on_each_member's_sign": {"agree": 4, "disagree": 0}, "on_each_pair's_order": {"agree": 6, "disagree": 0}, "mean_difference": -0.02, "mean_absolute_difference_as_percent_of_the_mean_size": 1.3, "mean_absolute_difference_in_changes_between_members_as_percent_of_their_mean_size": 4.9}}}, {"quantity": "the threshold at 0 K of dissociative ionisation, in eV", "methods_and_checks": ["A threshold is the least energy that an electron has to bring for the parts at rest, with no barrier or resonance calculated, and a negative one means that the step gives out energy. Single points in PySCF, in a triple-zeta basis with diffuse functions (quadruple zeta for CCSD(T)), on ωB97X-D3(BJ) structures, with a shared spin–orbit shift and, unless the value is vertical, zero-point energy. A member may never have been made. Each ion has the lowest form that any start reached. Other isomers weren't searched for, and may lie lower. The check that follows covers only the members that are marked as within it. On 16 measured thresholds of dissociative ionisation (of halomethanes, three hydrides and three carbonyls), ωB97M-V is off by a mean of 0.25 eV (2.1%), which passes the limit of 3% that was set beforehand, as do its trends."], "members": [{"member": "e⁻ + SiH3(iPr) → SiH2(iPr)⁺ + H + 2 e⁻ (X = H)", "ωB97M-V": 10.77, "PBE0-D3(BJ)": 10.69, "r²SCAN-D4": 10.77, "B2GP-PLYP-D3(BJ)": 10.78, "CCSD(T)": 10.91}, {"member": "e⁻ + SiMe3(iPr) → SiMe2(iPr)⁺ + CH3 + 2 e⁻ (X = Me)", "ωB97M-V": 9.98, "PBE0-D3(BJ)": 9.91, "r²SCAN-D4": 9.79, "B2GP-PLYP-D3(BJ)": 9.9, "CCSD(T)": 10.09}, {"member": "e⁻ + Si(iPr)F3 → Si(iPr)F2⁺ + F + 2 e⁻ (X = F)", "ωB97M-V": 14.31, "PBE0-D3(BJ)": 14.2, "r²SCAN-D4": 14.36, "B2GP-PLYP-D3(BJ)": 14.33, "CCSD(T)": 14.48}, {"member": "e⁻ + Si(iPr)Cl3 → Si(iPr)Cl2⁺ + Cl + 2 e⁻ (X = Cl)", "ωB97M-V": 11.86, "PBE0-D3(BJ)": 11.83, "r²SCAN-D4": 11.86, "B2GP-PLYP-D3(BJ)": 11.8, "CCSD(T)": 11.9}], "agreement": {"margin": 0.05, "all methods": {"on_each_member's_sign": {"agree": 4, "disagree": 0}, "on_each_pair's_order": {"agree": 6, "disagree": 0}}, "PBE0-D3(BJ) against ωB97M-V": {"on_each_member's_sign": {"agree": 4, "disagree": 0}, "on_each_pair's_order": {"agree": 6, "disagree": 0}, "mean_difference": -0.0725, "mean_absolute_difference_as_percent_of_the_mean_size": 0.6, "mean_absolute_difference_in_changes_between_members_as_percent_of_their_mean_size": 1.8}, "r²SCAN-D4 against ωB97M-V": {"on_each_member's_sign": {"agree": 4, "disagree": 0}, "on_each_pair's_order": {"agree": 6, "disagree": 0}, "mean_difference": -0.035, "mean_absolute_difference_as_percent_of_the_mean_size": 0.5, "mean_absolute_difference_in_changes_between_members_as_percent_of_their_mean_size": 5.1}, "B2GP-PLYP-D3(BJ) against ωB97M-V": {"on_each_member's_sign": {"agree": 4, "disagree": 0}, "on_each_pair's_order": {"agree": 6, "disagree": 0}, "mean_difference": -0.0275, "mean_absolute_difference_as_percent_of_the_mean_size": 0.4, "mean_absolute_difference_in_changes_between_members_as_percent_of_their_mean_size": 2.6}, "CCSD(T) against ωB97M-V": {"on_each_member's_sign": {"agree": 4, "disagree": 0}, "on_each_pair's_order": {"agree": 6, "disagree": 0}, "mean_difference": 0.115, "mean_absolute_difference_as_percent_of_the_mean_size": 1.0, "mean_absolute_difference_in_changes_between_members_as_percent_of_their_mean_size": 3.0}}}, {"quantity": "the threshold at 0 K of dissociative attachment, with the electron on what remains, in eV", "methods_and_checks": ["A threshold is the least energy that an electron has to bring for the parts at rest, with no barrier or resonance calculated, and a negative one means that the step gives out energy. Single points in PySCF, in a triple-zeta basis with diffuse functions (quadruple zeta for CCSD(T)), on ωB97X-D3(BJ) structures, with a shared spin–orbit shift and, unless the value is vertical, zero-point energy. A member may never have been made. Each ion has the lowest form that any start reached. Other isomers weren't searched for, and may lie lower. Thresholds of attachment aren't checked against measurements."], "members": [{"member": "e⁻ + SiH3(iPr) → SiH2(iPr)⁻ + H (X = H)", "ωB97M-V": 2.64, "PBE0-D3(BJ)": 2.58, "r²SCAN-D4": 2.61, "B2GP-PLYP-D3(BJ)": 2.71, "CCSD(T)": 2.65}, {"member": "e⁻ + SiMe3(iPr) → SiMe2(iPr)⁻ + CH3 (X = Me)", "ωB97M-V": 2.98, "PBE0-D3(BJ)": 2.95, "r²SCAN-D4": 2.79, "B2GP-PLYP-D3(BJ)": 2.95, "CCSD(T)": 2.89}, {"member": "e⁻ + Si(iPr)F3 → Si(iPr)F2⁻ + F (X = F)", "ωB97M-V": 5.25, "PBE0-D3(BJ)": 5.2, "r²SCAN-D4": 5.38, "B2GP-PLYP-D3(BJ)": 5.37, "CCSD(T)": 5.37}, {"member": "e⁻ + Si(iPr)Cl3 → Si(iPr)Cl2⁻ + Cl (X = Cl)", "ωB97M-V": 2.55, "PBE0-D3(BJ)": 2.59, "r²SCAN-D4": 2.65, "B2GP-PLYP-D3(BJ)": 2.57, "CCSD(T)": 2.53}], "agreement": {"margin": 0.05, "all methods": {"on_each_member's_sign": {"agree": 4, "disagree": 0}, "on_each_pair's_order": {"agree": 5, "disagree": 0, "too_close_to_tell": 1}}, "PBE0-D3(BJ) against ωB97M-V": {"on_each_member's_sign": {"agree": 4, "disagree": 0}, "on_each_pair's_order": {"agree": 5, "disagree": 0, "too_close_to_tell": 1}, "mean_difference": -0.025, "mean_absolute_difference_as_percent_of_the_mean_size": 1.3, "mean_absolute_difference_in_changes_between_members_as_percent_of_their_mean_size": 3.8}, "r²SCAN-D4 against ωB97M-V": {"on_each_member's_sign": {"agree": 4, "disagree": 0}, "on_each_pair's_order": {"agree": 5, "disagree": 0, "too_close_to_tell": 1}, "mean_difference": 0.0025, "mean_absolute_difference_as_percent_of_the_mean_size": 3.4, "mean_absolute_difference_in_changes_between_members_as_percent_of_their_mean_size": 12.9}, "B2GP-PLYP-D3(BJ) against ωB97M-V": {"on_each_member's_sign": {"agree": 4, "disagree": 0}, "on_each_pair's_order": {"agree": 6, "disagree": 0}, "mean_difference": 0.045, "mean_absolute_difference_as_percent_of_the_mean_size": 1.8, "mean_absolute_difference_in_changes_between_members_as_percent_of_their_mean_size": 5.9}, "CCSD(T) against ωB97M-V": {"on_each_member's_sign": {"agree": 4, "disagree": 0}, "on_each_pair's_order": {"agree": 6, "disagree": 0}, "mean_difference": 0.005, "mean_absolute_difference_as_percent_of_the_mean_size": 1.8, "mean_absolute_difference_in_changes_between_members_as_percent_of_their_mean_size": 7.8}}}]}